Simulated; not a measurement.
{"formula": "La8CoMn7O24", "space_group": "Pm-3m", "property": "magnetic ground state among collinear orders", "method": {"name": "r²SCAN+U (U = 2.3 eV on Co and 1.7 eV on Mn)", "program": "dft", "known_error": "On oxides and halides with a U in our tests, it told rightly whether a magnet has a net moment or is an antiferromagnet in 158 of 184, missed measured ordered moments by 0.3 μB on average, and gave an order to 10 of 11 that really have none. Its competing phases and elements may have used any of our builds. Put on one zero, their energies agreed within 0.13 meV per atom in nine of ten, but about one magnetic run in fifty ended in another state."}, "notes": ["The moments are spins alone, and a site's is that within a sphere whose radius is about 0.4 of its atom's shortest bond.", "A label such as Mn1 counts that element's sites, in the structure's order.", "The polarisation is averaged over about 0.1 eV."], "caution": "Some of these results are doubtful; see the notes after them.", "values": {"magnetic_order": "ferromagnetic", "kind_of_order_is_decided_in_this_method": false, "net_moment_μB_per_formula_unit": 28.0, "magnetisation_T": 0.69, "site_moments_μB": {"Co": 0.66, "Mn1": 3.41, "Mn2": 3.34, "Mn3": 3.4}, "spin_polarisation_at_fermi_level_percent": 100, "whole_band_gap_of_the_insulating_spin_eV": 2.93, "list_of_orders": [{"order": "parallel spins", "energy_meV_per_magnetic_atom": 0}, {"order": "spins opposed in 1/6 of the Co–Mn3 pairs at 3.89 Å, 1/6 of the Mn1–Mn2 pairs at 3.89 Å and 1/6 of the Mn2–Mn3 pairs at 3.89 Å", "energy_meV_per_magnetic_atom": 62}, {"order": "spins opposed in none of the Co–Mn3 pairs at 3.89 Å, all of the Mn1–Mn2 pairs at 3.89 Å and none of the Mn2–Mn3 pairs at 3.89 Å", "energy_meV_per_magnetic_atom": 118}]}, "structure": {"cell": {"a": 7.779}, "sites": [["La", "8g", 0.2468, 0.2468, 0.2468], ["Co", "1a", 0, 0, 0], ["Mn", "1b", 0.5, 0.5, 0.5], ["Mn", "3c", 0, 0.5, 0.5], ["Mn", "3d", 0.5, 0, 0], ["O", "6e", 0.2476, 0, 0], ["O", "6f", 0.2489, 0.5, 0.5], ["O", "12h", 0.25, 0.5, 0]], "relaxed_in": "r²SCAN+U (U = 2.3 eV on Co and 1.7 eV on Mn)", "starting_structure": "a calculated one from the Open Quantum Materials Database"}, "ground_state": {"method": "r²SCAN+U", "program": "dft", "energy_above_hull_meV_per_atom": 55}, "notes_on_the_results": {"notes": ["By their coarse meshes of k-points, the list's energies can be several meV off.", "The pairs that O bridges at over 140° are Co–O–Mn at 3.89 Å (180°); and Mn–O–Mn at 3.89 Å (180°).", "This is the lowest state found from 17 collinear starts. The list's distances and energies, per Co or Mn atom, are from rougher runs with fewer k-points, on the structure relaxed from parallel spins. With the two compared states relaxed and with the full k-points, the best other state lies 47 meV per Co or Mn atom higher. The list leaves out further states, from +168 up.", "The Co and Mn ions lie on a symmetry axis and, by a rough count from the net moment, may have their d level partly filled, and no run started from a Jahn–Teller distortion that alternates from ion to ion. So r²SCAN+U could have missed a gap that needs such a distortion, or an order of the orbitals or charges.", "The electrons with a U may settle in several states, and this is the lowest that a search found in this cell.", "It is a half-metal, with its gap in the minority spin.", "The crystal comes out as a metal with its U, which suits insulators: a U favours moments, and an order of charges or orbitals that would open a gap can be missed."]}}